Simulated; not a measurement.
{"material": "amorphous SiO₂/largely crystalline HfO₂ with an oxide layer of 75% Be and 25% Th", "family": "dipole layers between amorphous silica and largely crystalline hafnia", "design": {"dopant": "Be", "codopant": "Th", "share": 25}, "added_cations_1e14_per_cm2": {"Be": 5.44, "Th": 1.81}, "method": "Learned potentials made this structure. NEP89 quenched the two films, and PET-MAD relaxed them, and then, with every mass set to 25 u, melted the middle of the stack at 5000 K, held it at 3200 K for 4.5 ps, cooled it to 1400 K in 9 ps and then to 100 K, and relaxed it. r²SCAN at 500 eV (PAW, Γ point, dipole correction) then relaxed it for up to 12 steps, towards 0.12 eV/Å. Atoms tagged 0 stayed where the potentials put them, and those tagged 2 moved as one body. The undoped stacks' and crystalline oxides' values were calculated beforehand in the DFT code, with the same PAW files. A threshold shift is the vacuum step of a blank, which is the same stack with a layer of HfO₂, less this stack's.", "check_against_measurements": "This method missed its check: for six elements, differences between mean shifts were 0.32 V off, where 0.25 was allowed and predicting no change gives 0.44. That supports a large change's direction, and not its size. The other quantities are unchecked. No measured shift was compared for Be. No measured shift was compared for Th.", "limits": "There is no silicon channel, gate metal or fixed charge, and the layer was put at the interface by hand. The potentials have no explicit long-range electrostatics. PET-MAD's energies favour large dipoles more than r²SCAN's do, so it probably exaggerates differences between layers. The slab's free faces can set its gap. The melt's height is fixed by an assumed volume for each oxide, which the added thickness mostly repeats.", "note": "This is one small glass. Its step scatters from glass to glass by 0.6 to 1.2 V, depending on the layer, so only the mean of many is a prediction. A state's shares are as the DFT code divides it among the atoms, and another division would give other shares.", "zero_of_the_shifts": "The blank only adds HfO₂ to HfO₂, which should shift nothing, yet its vacuum step lies 0.26 ± 0.05 V from that of the stack with no layer, for an unknown cause. So the zero of these shifts is unsure by about that much, and those from the blank were mostly more negative than the measured ones. This layer's mean shift is negative from the blank and positive from the stack with no layer, so the calculation doesn't show which way it moves a threshold.", "threshold_shift_of_all_cells_V": {"mean": -0.109, "standard_error": 0.065, "cells": 127, "mean_from_the_stack_with_no_layer": 0.157}, "r2SCAN": {"vacuum_step_hafnia_less_silica_eV": -0.865, "slab_gap_eV": 4.446, "highest_filled_state_shares": {"O": 0.96, "Si": 0.0, "Hf": 0.04, "Be": 0.0, "Th": 0.0}, "lowest_empty_state_shares": {"O": 0.41, "Si": 0.01, "Hf": 0.57, "Be": 0.0, "Th": 0.0}, "threshold_shift_V": -0.5, "largest_force_left_eV_per_angstrom": 0.089, "dopants": {"Be": {"effective_coordination_number": 3.05, "oxygen_bond_angstrom": 1.569, "share_of_its_oxygens_on_Si": 0.47, "share_of_its_oxygens_on_Hf": 0.53}, "Th": {"effective_coordination_number": 5.66, "oxygen_bond_angstrom": 2.344, "share_of_its_oxygens_on_Si": 0.36, "share_of_its_oxygens_on_Hf": 0.64}}, "Si_O_Si_bridges": 43, "oxygens_on_one_Si": 11, "O_O_bonds": 0}, "structure_from_the_learned_potentials": {"cell_angstrom": [10.5, 10.5, 28.0], "elements": "O O O O O Si Si O Si Si Si Si O O O O O O Si O O O Si O Si Si O Si Si O O O O O O Si O O O O Si O O O O Si Si Si O O O Si Si Si O O O O O O O Si O O O Si O O Si Si O O Hf O O O Hf Hf O O O O Hf O O Hf O O Hf O Hf O O O Hf O O O O O Hf Hf O O O O O O O Hf O O O O O O O Hf Hf Hf Hf O O O O O Hf O O Hf Hf O O Hf Hf O O Hf Hf O Hf Hf O O O Be Be Th Th Be O O O Be O Be O O O O Be O", "tags": "000111011101001011000011101100111010001100010100101011000010011110001111122112112121112111222211122221122222211211121122211122222212112112111221111111111111111111", "positions_angstrom": [[0.65, 7.372, 8.569], [7.923, 1.244, 8.798], [8.606, 9.774, 5.785], [0.36, 3.285, 12.384], [2.798, 0.358, 11.104], [7.472, 7.135, 9.927], [7.054, 9.508, 6.228], [7.156, 5.824, 10.822], [8.075, 2.837, 9.141], [6.189, 4.509, 10.807], [3.577, 5.791, 7.16], [6.096, 9.714, 11.0], [9.646, 9.429, 8.092], [1.666, 3.479, 5.233], [8.963, 7.789, 10.122], [0.365, 2.667, 7.331], [0.312, 5.944, 12.082], [3.077, 6.582, 11.245], [6.63, 6.561, 6.963], [2.725, 1.775, 6.854], [2.504, 6.864, 6.561], [7.392, 6.573, 8.408], [5.536, 2.971, 13.391], [0.245, 1.084, 10.996], [8.526, 0.107, 12.835], [6.426, 0.661, 8.535], [5.655, 0.321, 9.902], [9.943, 2.347, 11.498], [10.016, 9.482, 6.524], [9.395, 3.806, 5.46], [9.252, 3.072, 10.234], [7.305, 8.696, 16.203], [4.965, 9.783, 12.163], [0.58, 0.2, 6.341], [2.978, 0.238, 13.735], [1.262, 1.297, 7.344], [8.175, 3.65, 7.773], [7.003, 2.709, 5.534], [6.711, 3.346, 9.819], [4.689, 4.783, 10.335], [0.353, 3.848, 6.184], [1.536, 0.612, 8.773], [5.041, 6.431, 7.252], [4.622, 1.879, 12.587], [3.737, 4.37, 6.414], [4.904, 5.11, 15.707], [5.783, 1.675, 5.843], [3.136, 2.977, 5.849], [7.503, 10.127, 11.682], [4.432, 2.27, 5.116], [0.754, 8.787, 15.846], [7.929, 3.869, 6.187], [3.168, 5.356, 10.202], [1.391, 0.182, 10.323], [6.676, 9.743, 7.8], [6.801, 7.912, 6.058], [5.627, 1.62, 7.478], [6.175, 0.134, 5.401], [6.352, 8.25, 10.357], [0.434, 5.36, 6.801], [0.163, 8.031, 6.108], [10.21, 8.457, 9.291], [0.715, 9.194, 10.344], [6.296, 3.892, 12.289], [1.458, 6.707, 17.31], [0.928, 6.899, 7.014], [2.892, 5.455, 8.591], [7.207, 5.324, 6.076], [3.801, 0.458, 12.4], [1.215, 4.608, 12.054], [1.994, 4.302, 10.655], [2.367, 4.849, 13.187], [10.144, 7.544, 17.173], [1.362, 0.126, 20.871], [10.107, 8.231, 22.881], [6.526, 6.502, 19.23], [6.628, 2.625, 17.413], [3.11, 1.543, 21.355], [4.86, 8.235, 14.747], [6.749, 9.323, 18.915], [6.611, 0.173, 22.826], [9.857, 0.808, 15.332], [10.108, 6.791, 21.358], [9.814, 9.475, 17.902], [8.77, 4.135, 14.0], [8.345, 5.127, 18.711], [4.858, 7.906, 21.068], [8.09, 7.229, 13.807], [0.54, 0.221, 16.685], [2.509, 0.383, 16.254], [4.859, 9.379, 22.456], [8.37, 5.378, 20.872], [3.109, 0.174, 22.827], [8.356, 7.904, 21.07], [4.927, 0.091, 18.726], [3.323, 1.256, 19.113], [8.037, 4.046, 16.854], [6.605, 8.232, 22.884], [4.859, 2.657, 21.064], [6.61, 5.422, 22.827], [4.859, 4.129, 22.455], [3.086, 2.3, 17.268], [2.935, 4.027, 18.416], [10.112, 5.422, 22.831], [3.109, 5.424, 22.829], [3.11, 8.234, 22.882], [8.37, 0.126, 20.872], [1.361, 5.376, 20.872], [10.111, 0.172, 22.829], [8.251, 5.455, 15.254], [1.056, 2.063, 17.504], [8.359, 2.655, 21.069], [3.187, 6.412, 19.31], [10.096, 6.613, 19.131], [10.017, 6.482, 15.417], [1.358, 7.904, 21.071], [3.336, 5.517, 15.447], [1.436, 5.398, 18.813], [3.108, 6.794, 21.356], [6.607, 6.793, 21.358], [1.359, 9.379, 22.457], [4.504, 8.929, 17.661], [5.011, 3.886, 16.86], [9.75, 1.501, 19.189], [4.864, 0.13, 20.871], [10.111, 2.982, 22.879], [8.36, 9.378, 22.457], [6.607, 2.983, 22.88], [1.362, 2.654, 21.067], [1.362, 4.128, 22.456], [8.335, 0.113, 18.765], [3.111, 2.982, 22.881], [7.851, 1.009, 16.942], [4.755, 5.128, 18.785], [6.608, 1.545, 21.356], [6.578, 3.988, 18.946], [9.811, 9.696, 12.861], [8.362, 4.128, 22.456], [6.279, 7.826, 17.672], [6.631, 1.383, 19.172], [6.738, 8.533, 14.398], [10.11, 1.541, 21.355], [4.86, 5.379, 20.87], [2.72, 2.702, 15.239], [2.204, 7.484, 13.723], [0.009, 2.616, 18.46], [3.021, 4.155, 14.487], [10.458, 7.646, 13.453], [3.031, 7.903, 15.849], [8.374, 0.591, 15.541], [8.783, 1.759, 12.588], [7.669, 10.42, 14.23], [4.99, 1.368, 17.136], [8.086, 2.879, 13.67], [6.75, 2.41, 14.301], [2.729, 6.42, 12.725], [4.659, 3.986, 14.3], [6.271, 5.776, 15.141], [8.24, 6.601, 17.306], [4.905, 6.331, 17.131], [2.726, 1.169, 14.888], [10.227, 4.121, 18.652]]}, "structure_after_r2SCAN": {"cell_angstrom": [10.5, 10.5, 28.0], "elements": "O O O O O Si Si O Si Si Si Si O O O O O O Si O O O Si O Si Si O Si Si O O O O O O Si O O O O Si O O O O Si Si Si O O O Si Si Si O O O O O O O Si O O O Si O O Si Si O O Hf O O O Hf Hf O O O O Hf O O Hf O O Hf O Hf O O O Hf O O O O O Hf Hf O O O O O O O Hf O O O O O O O Hf Hf Hf Hf O O O O O Hf O O Hf Hf O O Hf Hf O O Hf Hf O Hf Hf O O O Be Be Th Th Be O O O Be O Be O O O O Be O", "tags": "000111011101001011000011101100111010001100010100101011000010011110001111122112112121112111222211122221122222211211121122211122222212112112111221111111111111111111", "positions_angstrom": [[0.65, 7.372, 8.569], [7.923, 1.244, 8.798], [8.606, 9.774, 5.785], [0.245, 3.257, 12.37], [2.744, 0.297, 11.099], [7.428, 7.104, 9.932], [7.054, 9.508, 6.228], [7.081, 5.788, 10.811], [8.03, 2.844, 9.138], [6.109, 4.473, 10.815], [3.577, 5.791, 7.16], [6.048, 9.693, 10.935], [9.646, 9.429, 8.092], [1.666, 3.479, 5.233], [8.923, 7.766, 10.124], [0.365, 2.667, 7.331], [0.094, 5.894, 11.909], [2.956, 6.573, 11.221], [6.63, 6.561, 6.963], [2.725, 1.775, 6.854], [2.504, 6.864, 6.561], [7.392, 6.573, 8.408], [5.373, 2.952, 13.38], [0.178, 1.07, 10.985], [8.355, 0.11, 12.797], [6.426, 0.661, 8.535], [5.579, 0.302, 9.855], [9.837, 2.312, 11.49], [10.016, 9.482, 6.524], [9.395, 3.806, 5.46], [9.199, 3.08, 10.225], [6.968, 8.715, 16.034], [4.951, 9.732, 12.152], [0.58, 0.2, 6.341], [2.947, 0.164, 13.73], [1.262, 1.297, 7.344], [8.175, 3.65, 7.773], [7.003, 2.709, 5.534], [6.649, 3.338, 9.797], [4.595, 4.738, 10.396], [0.353, 3.848, 6.184], [1.536, 0.612, 8.773], [5.041, 6.431, 7.252], [4.549, 1.822, 12.536], [3.737, 4.37, 6.414], [4.563, 5.147, 15.606], [5.783, 1.675, 5.843], [3.136, 2.977, 5.849], [7.473, 10.146, 11.522], [4.432, 2.27, 5.116], [0.314, 8.815, 15.661], [7.929, 3.869, 6.187], [3.086, 5.332, 10.206], [1.332, 0.172, 10.317], [6.676, 9.743, 7.8], [6.801, 7.912, 6.058], [5.627, 1.62, 7.478], [6.175, 0.134, 5.401], [6.29, 8.212, 10.328], [0.434, 5.36, 6.801], [0.163, 8.031, 6.108], [10.178, 8.436, 9.29], [0.657, 9.187, 10.346], [6.21, 3.829, 12.29], [1.062, 6.796, 17.195], [0.928, 6.899, 7.014], [2.892, 5.455, 8.591], [7.207, 5.324, 6.076], [3.747, 0.397, 12.388], [1.038, 4.594, 11.945], [1.88, 4.28, 10.581], [2.158, 4.864, 13.089], [9.73, 7.596, 17.039], [0.93, 0.134, 20.73], [9.674, 8.239, 22.741], [6.085, 6.533, 19.079], [6.22, 2.646, 17.289], [2.677, 1.55, 21.214], [4.535, 8.17, 14.678], [6.344, 9.334, 18.744], [6.178, 0.181, 22.685], [9.389, 0.944, 15.152], [9.675, 6.799, 21.217], [9.408, 9.543, 17.73], [8.548, 4.184, 13.909], [7.943, 5.143, 18.583], [4.426, 7.914, 20.927], [7.747, 7.25, 13.66], [0.083, 0.255, 16.454], [2.083, 0.357, 16.125], [4.426, 9.387, 22.316], [7.937, 5.385, 20.731], [2.676, 0.181, 22.687], [7.923, 7.911, 20.929], [4.512, 0.101, 18.582], [2.887, 1.249, 18.968], [7.655, 4.065, 16.745], [6.172, 8.24, 22.743], [4.426, 2.665, 20.924], [6.178, 5.43, 22.686], [4.426, 4.136, 22.314], [2.636, 2.309, 17.165], [2.51, 4.055, 18.256], [9.679, 5.43, 22.691], [2.676, 5.432, 22.688], [2.677, 8.241, 22.741], [7.937, 0.134, 20.731], [0.929, 5.384, 20.732], [9.678, 0.179, 22.688], [7.901, 5.45, 15.164], [0.61, 2.074, 17.341], [7.927, 2.662, 20.928], [2.777, 6.426, 19.169], [9.681, 6.642, 18.995], [9.643, 6.481, 15.322], [0.926, 7.912, 20.93], [3.003, 5.504, 15.308], [1.026, 5.44, 18.668], [2.675, 6.801, 21.216], [6.174, 6.801, 21.217], [0.927, 9.386, 22.316], [4.103, 8.95, 17.503], [4.643, 3.93, 16.761], [9.308, 1.546, 19.049], [4.431, 0.138, 20.73], [9.678, 2.989, 22.738], [7.927, 9.385, 22.316], [6.175, 2.991, 22.74], [0.929, 2.662, 20.927], [0.929, 4.135, 22.316], [7.917, 0.137, 18.625], [2.679, 2.99, 22.74], [7.42, 1.023, 16.812], [4.36, 5.162, 18.649], [6.176, 1.552, 21.215], [6.181, 4.0, 18.837], [9.641, 9.708, 12.881], [7.93, 4.136, 22.315], [5.899, 7.852, 17.489], [6.202, 1.392, 19.038], [6.373, 8.539, 14.231], [9.678, 1.549, 21.214], [4.428, 5.386, 20.73], [2.418, 2.667, 15.098], [1.866, 7.484, 13.631], [-0.422, 2.642, 18.308], [2.75, 4.121, 14.377], [10.11, 7.56, 13.328], [2.649, 7.957, 15.743], [7.9, 0.701, 15.376], [8.623, 1.762, 12.534], [7.32, 10.427, 14.062], [4.564, 1.393, 17.009], [7.909, 2.896, 13.613], [6.583, 2.431, 14.341], [2.503, 6.434, 12.68], [4.411, 3.946, 14.214], [5.936, 5.791, 15.031], [7.835, 6.632, 17.189], [4.514, 6.36, 16.991], [2.484, 1.126, 14.804], [9.827, 4.15, 18.509]]}, "run_times": ["melt and quench of 2 cells with the learned potential PET-MAD, 64 runs (162 atoms): 2,350 to 7,315 s each on 4 vCPUs (AMD EPYC, Intel Xeon).", "r²SCAN relaxation, 128 runs (162 atoms): 141 to 1,270 s each on 16 vCPUs (AMD EPYC, Intel Xeon).", "HSE06 single point, 4 runs (162 atoms): 645 to 1,052 s each on 16 vCPUs (AMD EPYC, Intel Xeon)."]}